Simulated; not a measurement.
{"formula": "Co6CuP4", "space_group": "P-6m2", "property": "plasma frequency and Fermi velocity", "method": {"name": "r²SCAN", "program": "The DFT code and BoltzTraP2 26.3.1", "known_error": "In our tests on 28 metals, its plasma frequencies missed the measured ones by 13% in the median and were mostly too high, most of all in the magnets Fe and FeSn, at 1.7 and 2.6 times the measured."}, "notes": ["BoltzTraP2 interpolated the bands from 16851 irreducible k-points. The sums over the Fermi surface are at 300 K, without spin–orbit coupling. The plasma frequency is Drude's, unscreened. All electrons are taken to have one mean free path λ, which isn't calculated. Correlations that make electrons heavier are left out.", "These are the figures of the magnetic order that is given, and can change much with that order.", "The remaining notes are on the crystal's structure and ground state.", "r²SCAN puts the magnetic metals Cr, Fe and Co too low in energy beside many of their compounds, so one that has been made can seem unstable, most of all where that element is among its competing phases.", "r²SCAN can give a metal moments that are too large, or that the real one lacks, and can choose the wrong order."], "structure": {"cell": {"a": 6.521, "c": 3.248}, "sites": [["Co", "3j", 0.536, 0.464, 0], ["Co", "3k", 0.1961, 0.8039, 0.5], ["Cu", "1a", 0, 0, 0], ["P", "1c", "1/3", "2/3", 0], ["P", "3k", 0.8175, 0.1825, 0.5]], "relaxed_in": "r²SCAN", "starting_structure": "a calculated one, made by putting other elements into a structure from the Materials Project or the Crystallography Open Database and relaxing it with the learned potential PET-OMat"}, "values": {"plasma_frequency_eV": 2.01, "rms_fermi_velocity_1e5_m_per_s": 2.81, "resistivity_times_mean_free_path_1e-16_ohm_m2": 38.2, "lowest_plasma_frequency_eV": 1.92, "highest_plasma_frequency_eV": 2.18, "resistivity_times_mean_free_path_along_best_axis_1e-16_ohm_m2": 29.6, "resistivity_times_mean_free_path_along_worst_axis_1e-16_ohm_m2": 44.7}, "ground_state": {"method": "r²SCAN", "program": "dft", "energy_above_hull_meV_per_atom": 19, "magnetic_order": "antiferromagnetic"}, "notes_on_the_results": {"notes": ["The plasma frequency is 1.92 eV in the ab plane and 2.18 along c, with a root mean square of 2.01. On their own k-mesh, these sums have 0.21 states per eV and atom at the Fermi level.", "The resistivity times λ is 44.7 × 10⁻¹⁶ Ω m² in the ab plane and 29.6 along c, with a harmonic mean of 38.2."]}, "run_times": {"this_property": ["r²SCAN single point with band energies, 98 runs (22 atoms, 512 k-points, spin-polarised): from 70 s (bands at 58 k-points) to 4.1 min (bands at 324 k-points) on 16 vCPUs (AMD EPYC), summing to 4.7 h.", "BoltzTraP2, band interpolation and Boltzmann transport, 5 runs (22 atoms, 18 bands): from 6 s (130 irreducible k-points) to 62 s (2,647 irreducible k-points) on 4 vCPUs (AMD EPYC), summing to 94 s.", "BoltzTraP2, band interpolation and Boltzmann transport, 2 runs (22 atoms, 18 bands): 4.0 min (7,775 irreducible k-points) and 27 min (16,851 irreducible k-points) on 32 vCPUs.", "Together these used 92 vCPU-hours."]}}